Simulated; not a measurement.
{"formula": "BiSiTe3", "space_group": "P-31m", "property": "vacancy", "of": {"defect": "Si vacancy", "charge": 0}, "method": {"name": "r²SCAN+rVV10 supercell, relaxed in a fixed cell", "program": "dft", "known_error": "In 25 pure metals the vacancy's energy was 0.3 eV from the measured one on average and up to 1.1 eV off, and five vacancies other than O's in compounds with a gap were 0.2 to 1.1 eV too low; no alloy or metallic compound was checked, and of magnetic compounds only two oxides, whose O vacancies were 0.3 and 0.9 eV too high."}, "notes": ["It is in a supercell of 60 atoms that repeats every 12.6 Å.", "In the compound the chemical potential of Si is at most its element's, and wherever it is lower, the vacancy costs less by as much.", "This functional tends to spread holes that may really be localised, with a distortion and a deep level, and no starting structure was made to localise a single one.", "Only the neutral defect was calculated, though in a crystal with a gap a charged one may cost less.", "The values leave out spin–orbit coupling.", "The remaining notes are on the crystal's structure and ground state.", "The ground state's two gaps alone don't show whether spin–orbit coupling has inverted the bands.", "Without spin–orbit coupling, the gap in r²SCAN+rVV10 of a compound of Pb, Bi or Po can be far wider than the real one, as it is in PbTe and Bi₂Te₃.", "With spin–orbit coupling a gap in r²SCAN+rVV10 is usually too narrow, unless the bands are inverted, so it needn't be nearer the real one than the gap without."], "values": {"formation_energy_with_its_atom_put_in_its_element_eV": 1.9, "the_same_with_no_atom_moved_eV": 3.41, "element_as": "Si (space group Fd-3m)", "change_of_net_moment_muB": 0.0}, "structure": {"cell": {"a": 7.294, "c": 7.306}, "sites": [["Bi", "2c", "1/3", "2/3", 0], ["Si", "2e", 0, 0, 0.1584], ["Te", "6k", 0.3265, 0, 0.2725]], "relaxed_in": "r²SCAN+rVV10", "starting_structure": "a calculated one, made by putting other elements into a structure from the Materials Project or the Crystallography Open Database and relaxing it with the learned potential PET-OMat"}, "ground_state": {"method": "r²SCAN+rVV10", "program": "dft", "energy_above_hull_meV_per_atom": 0, "magnetic_order": "none"}, "notes_on_the_results": {"notes": ["Relaxing moves the nearest atoms: 1 Si by 1.15 Å inwards; 3 Te by 0.31 Å inwards. The distances that shorten by 0.4 Å or more, to under 3.6 Å, are 3 Si–Te from 3.95 to 2.74 Å.", "The crystal's gap in r²SCAN+rVV10 is 0.95 eV, and the vacancy leaves 2.0 holes in the valence band or near it. Further empty levels lie down to about 0.1 eV under the conduction band. Electrons or holes crowd the band of so small a cell, and an estimate of that, 0.29 eV, has been taken off the energy. Even so, the vacancy's energy can lie 0.5 eV from a lone one's.", "A learned potential (PET-OMat) gave DFT its first guess, and found no other low minimum by pushing the atoms around this vacancy. From the undistorted crystal, DFT reached the same energy. Two further starting structures for DFT had a new bond between two of the vacancy's anions, or one anion moved into the empty site. Those gave no clearly lower form. Also relaxed: the same site from a starting structure with an anion in the empty site, 0.01 eV higher, but 0.29 eV lower without our estimates for crowded bands (its largest move is Te's 1.57 Å and its shortest new contact is Si–Te at 2.56 Å); the same site from a starting structure with bonded anions, 0.46 eV higher (its largest move is Te's 0.85 Å and its shortest new contact is Si–Te at 2.59 Å). A hybrid might put the form with bonded anions lowest, since a functional without exact exchange favours holes that are spread out. HSE with 34.5% exact exchange and spin–orbit coupling puts the Te–Te pair of CdTe's Cd vacancy 0.52 eV under the tetrahedral form (Kavanagh et al., arXiv:2103.00984)."]}, "run_times": {"this_property": ["The learned potential PET-OMat, relaxations of a supercell with a vacancy (59 atoms, 1 defect position): 26 s on 16 vCPUs (Intel Xeon).", "r²SCAN+rVV10 relaxation in a fixed cell, 5 runs (9 k-points): from 31 s (59 atoms, 5 steps) to 2.1 min (59 atoms, 10 steps) on 16 vCPUs (AMD EPYC), summing to 6.0 min.", "r²SCAN+rVV10 single point, 11 runs (59 atoms, 9 k-points): from 23 s to 1.8 min (spin-polarised) on 16 vCPUs (AMD EPYC), summing to 10 min.", "r²SCAN+rVV10 single point (10 atoms, 54 k-points): 14 s on 4 vCPUs (AMD EPYC 9R45).", "Together these used 4.4 vCPU-hours.", "Its runs, timed or not, include those on the perfect crystal, but not any shared ones behind its element's energy."]}}